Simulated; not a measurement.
{"formula": "Ba(PF6)F", "space_group": "P-1", "property": "point defect", "of": {"defect": "F vacancy", "site": ["F", "2i", 0.2837, 0.5905, 0.5946]}, "method": {"name": "r²SCAN supercell at one k-point, searched from several starting structures in PBEsol, corrected for its size, and set against HSE06's band edges", "program": "VASP 6.6.1, with our DFT code for the band edges and the permittivity, and pydefect 0.10.1 for the correction", "known_error": "Seven anion vacancies' levels were 0.6 eV from measured ones on average; formation energies were 0.5 eV off for Schottky and Frenkel pairs, nearly all in halides, and a like calculation of neutral oxygen vacancies was 0.8 eV off."}, "notes": ["The remaining notes are on the crystal's structure and ground state.", "The gap of a halide in r²SCAN is typically 25 to 35% too narrow, by our tests."], "caution": "Some of these results are doubtful; see the notes after them.", "structure": {"cell": {"a": 4.705, "b": 7.306, "c": 7.516, "alpha": 106.23, "beta": 102.12, "gamma": 90.3}, "sites": [["Ba", "2i", 0.1691, 0.3317, 0.2772], ["P", "2i", 0.3576, 0.1907, 0.7951], ["F", "2i", 0.1096, 0.0691, 0.8459], ["F", "2i", 0.1492, 0.1808, 0.5941], ["F", "2i", 0.2149, 0.386, 0.8942], ["F", "2i", 0.2837, 0.5905, 0.5946], ["F", "2i", 0.3951, 0.6865, 0.2478], ["F", "2i", 0.4367, 0.7954, 0.9973], ["F", "2i", 0.5048, 0.0045, 0.2964]], "relaxed_in": "r²SCAN", "starting_structure": "a guess, made by putting other elements into another crystal's structure, and relaxing or resizing it with learned potentials"}, "values": {"host_band_gap_eV": 8.68, "stable_charges": [1, -1], "transition_levels": [{"charges": "+1/-1", "above_valence_band_eV": 5.21, "below_conduction_band_eV": 3.47}], "formation_energy_with_fermi_level_at_valence_band_top_eV": {"+1": -3.8, "0": 1.77, "-1": 6.62}, "formation_energy_with_fermi_level_in_mid_gap_eV": 0.55, "growth_for_these_energies": {"favours_the_defect": "most", "chemical_potentials_from_elements_at_0_K_eV": {"F": -3.51}, "in_equilibrium_with": ["elemental P", "solid BaF₂ from the Materials Project"]}, "opposite_growth": {"chemical_potentials_from_elements_at_0_K_eV": {"F": -1.09}, "in_equilibrium_with": ["F₂ gas at 1000 K and 1 bar"], "adds_to_formation_energy_eV": 2.42}, "capture_of_a_carrier": {"charge_before": -1, "captures": "hole", "zero_phonon_line_eV": 4.86, "relaxation_energy_eV": 2.71, "mean_phonon_energy_meV": 53, "huang_rhys_factor": 51.1, "classical_barrier_to_nonradiative_capture_eV": 0.43, "emission_peak_if_radiative_eV": 2.15, "emission_width_at_300_K_eV": 1.02}}, "ground_state": {"method": "r²SCAN", "program": "our DFT code", "energy_above_hull_meV_per_atom": 0, "magnetic_order": "none"}, "notes_on_the_results": {"notes": ["Charges from +1 to −1 were calculated, in a supercell of 90 atoms whose images lie 10.7 Å apart. There, at one mean-value k-point, away from Γ, VASP relaxed nine defect structures with PBEsol, and then, with r²SCAN, the best at each charge that the defect held. A relaxation stops, often at its first step in the second functional, once it is predicted to gain under 4 meV more in the first or 8 meV in the second, and that gain is counted. One that runs out of steps may have up to 50 meV left. The size correction (after Kumagai and Oba) uses a static permittivity of 6.5 to 7.9 by axis. Of three sites it is on the one that is lowest at a charge of +1, by 1.34 and 1.40 eV in PBEsol. Its other charges were started only there, and on another site its levels may differ. Of the seven sites that F has, only three were calculated.", "Aligned by the mean electrostatic potential, HSE06's valence-band top lies 1.01 eV below r²SCAN's, and its conduction-band bottom 0.45 eV above r²SCAN's, whose gap is 7.22 eV with the supercell's settings. Unless it is said below, a deep level stays put while those edges move, so its depth changes by that edge's shift.", "The level (+1/−1) takes more than one electron at once (negative U), and there the charge 0 lies 0.35 eV higher.", "At a charge of +1, its 3 nearest Ba (at first 2.52 to 2.55 Å away) move about 0.2 Å outwards, and its 8 nearest F (at first 2.85 to 3.05 Å away) move by 0.1 to 0.3 Å inwards. At a charge of −1, one F atom nearby moves 2.9 Å, into the empty site (so that the vacancy is then on that atom's site), and then has 3 Ba at 2.53 to 2.60 Å and 7 F at 2.84 to 3.08 Å.", "At a charge of −1 the defect can capture a hole from the valence-band top, which frees 4.86 eV. The atoms then move, by 5.1 amu^½ Å in mass-weighted distance, and give 2.71 eV to phonons, so the emission peaks at 2.15 eV. Of that relaxation, 0.48 eV is the correction for the cell's size, mostly for the ions' polarisation beyond it. The motion and its forces are only those within the cell. By the forces that set off that motion, the phonons' mean energy is 53 meV, and so the Huang–Rhys factor is 51. That makes the band 0.89 eV wide at half its height in the cold, and 1.02 eV at 300 K. The two states' parabolas cross 0.43 eV up, which is the classical barrier to capture without light. Any error in HSE06's gap passes into these energies. This capture is at the level (0/−1), 4.86 eV above the valence-band top and 3.83 eV below the conduction-band bottom. That isn't among the levels above, since the state at a charge of 0 misses being stable by 0.35 eV where it comes nearest. In that state, with one unpaired electron and 50% of the atoms' spin on one P, one F atom nearby moves 2.9 Å, into the empty site (so that the vacancy is then on that atom's site), and then has 3 Ba at 2.53 to 2.59 Å and 6 F at 2.85 to 2.99 Å. Stiff modes rule the phonons' mean energy, so the Huang–Rhys factor is a lower bound. The hole is taken from its band's edge, though by this method it first traps itself in this crystal, by 1.88 eV, which would lower the zero-phonon line by as much. In our tests in GaN, this method's emission peaks were 0.15 to 0.9 eV too low.", "F₂ is taken as no richer than at 1000 K and 1 bar, and all else is at 0 K. With the Fermi level less than 3.80 eV above the valence-band top, or less than 2.06 eV below the conduction-band bottom, its energy is below zero, so it would form until it had pushed the Fermi level back.", "At a charge of −1 the vacancy has moved from the site that is named to a neighbouring one, which may be of another kind. Only the nearest neighbours are listed, so longer bonds may be left out. HSE06 often makes so wide a gap too narrow, by a few tenths of an eV or, in the widest, by over 2 eV, so levels may lie further from one edge or both than is given, and one just inside the true gap may be missed. The edges' error also passes into the formation energies of charged states, and of those with a shallow or localised carrier."]}, "run_times": {"this_property": ["Our DFT code, r²SCAN single point (18 atoms, 45 k-points): 16 s on 4 vCPUs (Intel Xeon).", "Our DFT code, HSE06 single point (18 atoms, 24 k-points): 69 s on 16 vCPUs (Intel Xeon).", "Our DFT code, r²SCAN single point with band energies (18 atoms, 96 k-points, bands at 4 k-points): 17 s on 16 vCPUs (Intel Xeon).", "Our DFT code, r²SCAN DFPT Γ-point phonons, permittivity and Born charges with their ground state (18 atoms, 45 k-points, further k-points of its own for the field's response): 32 s on 16 vCPUs (AMD EPYC).", "pydefect, finite-size charge corrections, 9 runs: 2 to 4 s each on 4 vCPUs, summing to 24 s.", "Its runs, timed or not, include those on the perfect crystal, and any on an element, but not those behind its hull of competing phases."]}}